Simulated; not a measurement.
{"formula": "Mg2InSn2", "space_group": "P4/mbm", "property": "Bader charges", "method": {"name": "r²SCAN, with Bader's analysis of the density", "program": "our DFT code", "known_error": "In our tests on over 100 crystals, our DFT code's and VASP's mean charges of an element differed by 0.01 e in the median, and by about 0.3 e at most, in perchlorates, where our DFT code's match a calculation with all the electrons."}, "notes": ["A Bader charge is not an oxidation state: in a salt it's usually smaller, and in an alloy it also counts how the atoms share the space.", "Our own script averages the atoms' charges, and gives any maximum of the density on a bond between two like atoms of a non-metal or metalloid to those atoms.", "Electrons between the atoms, as in an electride, count as an atom's unless the density has a maximum there.", "The values leave out spin–orbit coupling.", "The remaining notes are on the crystal's structure and ground state.", "r²SCAN puts grey tin, the reference for Sn, about 0.1 eV per atom too far below white tin, the metal (against the real difference in Mehl et al., arXiv:2010.07168). So a metal's formation energy can be about 0.1 eV too high for each Sn atom, as our fit to measured intermetallics also finds, with a wide scatter. That changes its energy above the hull only where elemental Sn is a competing phase."], "caution": "The crystal's structure or ground state is in some doubt; see the notes after the results.", "structure": {"cell": {"a": 8.868, "c": 3.19}, "sites": [["Mg", "4g", 0.1307, 0.6307, 0], ["In", "2a", 0, 0, 0], ["Sn", "4h", 0.3339, 0.8339, 0.5]], "relaxed_in": "r²SCAN", "starting_structure": "a calculated one from the Alexandria database"}, "values": {"mean_charges_e": {"Mg": 1.48, "In": 0.05, "Sn": -1.5}, "mean_basin_volumes_Å3": {"Mg": 7.8, "In": 29.4, "Sn": 40.2}}, "ground_state": {"method": "r²SCAN", "program": "our DFT code", "energy_above_hull_meV_per_atom": 137, "magnetic_order": "none"}, "notes_on_the_results": {"notes": ["The remaining notes are on the crystal's structure and ground state.", "Another structure of this formula, one from Alexandria in space group P4/mbm too but with its atoms arranged differently, lies 48 meV per atom below the crystal."]}, "run_times": {"this_property": ["Our DFT code, r²SCAN single point with Bader charges (10 atoms, 352 k-points): 16 s on 4 vCPUs (AMD EPYC)."]}}